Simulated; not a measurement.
{"formula": "FeSiP6", "space_group": "C2/m", "property": "electric field gradients and quadrupole couplings", "method": {"name": "r²SCAN", "program": "dft", "known_error": "In our tests on 74 crystals, 83 quadrupole couplings of various elements lay typically 10% from the measured ones, and within 25% four times in five, though small ones can be far off."}, "notes": ["The gradients are for atoms at rest. Vzz is the tensor's principal value of largest size. A site's number counts its element's sites in the structure's order.", "At Si, P1, P2, P3 and P4, a coarser mesh of k-points may change the gradient by up to a quarter, or by 0.04 × 10²¹ V/m² where it is small.", "The remaining notes are on the crystal's structure and ground state.", "r²SCAN puts the magnetic metals Cr, Fe and Co too low in energy beside many of their compounds, so one that has been made can seem unstable, most of all where that element is among its competing phases."], "caution": "Some of these results are doubtful; see the notes after them.", "values": {"sites": {"Fe": {"Vzz_1e21_V_per_m2": 1.94, "asymmetry": 0.78, "Vzz_axis": "at 81° to its shortest bond (to P)"}, "Si": {"Vzz_1e21_V_per_m2": -0.7, "asymmetry": 0.87}, "P1": {"Vzz_1e21_V_per_m2": 5.0, "asymmetry": 0.87}, "P2": {"Vzz_1e21_V_per_m2": -9.42, "asymmetry": 0.83}, "P3": {"Vzz_1e21_V_per_m2": -6.62, "asymmetry": 0.82}, "P4": {"Vzz_1e21_V_per_m2": 6.45, "asymmetry": 0.94}}}, "structure": {"cell": {"a": 11.136, "b": 7.909, "c": 7.878, "beta": 134.86}, "sites": [["Fe", "4e", 0.25, 0.25, 0], ["Si", "4f", 0.25, 0.25, 0.5], ["P", "4i", 0.1382, 0, 0.2712], ["P", "4i", 0.1575, 0, 0.0121], ["P", "8j", 0.0152, 0.3598, 0.8692], ["P", "8j", 0.1385, 0.1474, 0.6524]], "relaxed_in": "r²SCAN", "starting_structure": "a calculated one from the Alexandria database"}, "ground_state": {"method": "r²SCAN", "program": "dft", "energy_above_hull_meV_per_atom": 53, "magnetic_order": "none"}, "notes_on_the_results": {"notes": ["By Löwdin's projections, Fe's d orbitals hold 7.14 electrons, and dxy + dx²−y² − (dxz + dyz)/2 − dz² is +0.08, with z along the axis of Vzz. These counts move charge from anions to cations, so they compare only between sites with like neighbours, and to about 0.03 electron. A positive imbalance makes Vzz more positive, but uneven p orbitals, which aren't counted, often outweigh it.", "Where the asymmetry is near 1, Vzz's sign and axis say little."]}, "run_times": {"this_property": ["r²SCAN single point with electric field gradients, 2 runs (16 atoms): 12 s (420 k-points) and 26 s (768 k-points) on 16 vCPUs (AMD EPYC).", "r²SCAN single point (16 atoms, 420 k-points): 15 s on 16 vCPUs (AMD EPYC).", "Together these used 14 vCPU-minutes."]}}